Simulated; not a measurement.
{"formula": "Rb3TlAc2O6", "space_group": "C2/m", "property": "spin–orbit splittings at the band edges", "method": {"name": "r²SCAN with spin–orbit coupling", "program": "dft", "known_error": "In our tests on 11 semiconductors with no atom heavier than tellurium, r²SCAN's split-off energies were typically 5% under the measured ones (in Carrier and Wei, arXiv:cond-mat/0403409), while its gaps are usually too narrow, and its spin splittings have had only one test against measurement (Sakano et al., arXiv:1205.3005)."}, "notes": ["The bands, and so the gap, were made self-consistent with spin–orbit coupling, with no atom moved.", "The crystal has an inversion, which with time reversal keeps every level twofold, so no band's spins are split.", "Coordinates of k are in the reciprocal axes of the conventional cell.", "The remaining notes are on the crystal's structure and ground state.", "The gap in r²SCAN is typically 20 to 30% too narrow, by our tests.", "With spin–orbit coupling a gap in r²SCAN is usually too narrow, so it needn't be nearer the real one than the gap without."], "values": {"r²SCAN_gap_without_the_coupling_eV": 1.85, "r²SCAN_gap_with_the_coupling_eV": 1.72, "valence_top_at": "near k = (0.19, 0, 0.22)", "conduction_bottom_at": "Γ", "valence_spin_splitting_meV": 0, "valence_spin_splitting_coefficient_α_eV_Å": 0, "conduction_spin_splitting_meV": 0, "conduction_spin_splitting_coefficient_α_eV_Å": 0}, "structure": {"cell": {"a": 6.46, "b": 11.193, "c": 6.925, "beta": 107.91}, "sites": [["Rb", "2a", 0, 0, 0], ["Rb", "4g", 0, 0.3408, 0], ["Tl", "2d", 0, 0.5, 0.5], ["Ac", "4h", 0, 0.1671, 0.5], ["O", "4i", 0.244, 0, 0.6895], ["O", "8j", 0.2218, 0.3412, 0.6903]], "relaxed_in": "r²SCAN", "starting_structure": "a calculated one from the Alexandria database"}, "ground_state": {"method": "r²SCAN", "program": "dft", "energy_above_hull_meV_per_atom": 48, "magnetic_order": "none"}, "notes_on_the_results": {"notes": ["Without the coupling, neither edge is a threefold level that lies clear of the other bands, so no split-off energy is given."]}, "run_times": {"this_property": ["r²SCAN+SOC single point with band energies (12 atoms, 36 k-points, with a search for the band edges over many further k-points): 6.6 min on 16 vCPUs (Intel Xeon)."]}}